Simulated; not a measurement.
{"formula": "V3Ir2Pt", "space_group": "P4/mmm", "property": "surface energy and work function", "of": {"face": "(0 0 1)", "termination": "half a plane of Pt, with V at 1.94 Å beneath it as cut"}, "method": {"name": "r²SCAN on a slab", "program": "dft", "known_error": "In our r²SCAN tests on four faces of Fe and Ni, work functions were 0.25 to 1.0 eV too low, and Fe's mean surface energy matched measurement; other magnets' are untested."}, "notes": ["The slab was started in the crystal's magnetic order, and no other was tried at the face.", "The surface stress is rough: in our test on one face of a metal, it went from 0.8 to 1.9 N/m with the mesh and the thickness.", "The moments are sizes, for each element's outermost atoms, however deep those lie. Each is within a sphere whose radius is about 0.4 of its atom's shortest bond, so a change in that bond at the face changes the value by that alone.", "The cut leaves half of one plane on each side, and a face that ends in a whole plane can have very different values.", "The cut breaks 53.8 V–Pt (2.73 Å) and 13.4 Pt–Pt (2.73 Å) bonds per nm², for the two new faces together.", "The slab is bare and stoichiometric. A learned potential (PET-OMat) chose its cut and starting positions, from which r²SCAN relaxed it. A reconstruction may have been missed, and no other thickness was tried.", "The values leave out spin–orbit coupling."], "caution": "The crystal's structure or ground state is in some doubt; see the notes after the results.", "structure": {"cell": {"a": 2.727, "c": 11.166}, "sites": [["V", "1a", 0, 0, 0], ["V", "2g", 0, 0, 0.3263], ["Ir", "2h", 0.5, 0.5, 0.1637], ["Pt", "1d", 0.5, 0.5, 0.5]], "relaxed_in": "r²SCAN", "starting_structure": "a calculated one from the Alexandria database", "slab": {"atoms": 24, "thickness_A": 11.2, "surface_cell": {"a": 5.45, "b": 5.45, "gamma": 90.0}}}, "values": {"surface_energy_J_per_m2": 2.51, "work_function_eV": 4.41, "tensile_surface_stress_averaged_over_directions_N_per_m": 0.9, "outer_atoms_move_out_from_slab_middle_A": {"Pt": -0.2}, "moment_within_spheres_of_topmost_atoms_μB": {"V": 1.01}, "their_moment_within_spheres_in_the_crystal_μB": {"V": 0.6}}, "ground_state": {"method": "r²SCAN", "program": "dft", "energy_above_hull_meV_per_atom": 46, "magnetic_order": "antiferromagnetic"}, "notes_on_the_results": {"notes": ["Another cut of this face gives 2.68 J/m², as the mean of its two sides.", "The remaining notes are on the crystal's structure and ground state.", "DFT often gives a metal weak moments that the real one lacks, so this one's may not be real."]}, "run_times": {"this_property": ["The learned potential PET-OMat, first guess at the structure, which DFT may not use (12 atoms): 9 s on 4 vCPUs (AMD EPYC).", "The learned potential PET-OMat, screening and relaxations of candidate slabs, 3 runs (at most 96 atoms): from 23 s (1 face) to 1.9 min (11 faces) on 16 vCPUs, summing to 2.9 min.", "r²SCAN relaxation in a fixed cell, 4 runs (spin-polarised, cell with vacuum): from 28 s (24 atoms, 49 k-points, 5 steps) to 21 min (60 atoms, 21 k-points, 16 steps) on 16 vCPUs, summing to 31 min.", "r²SCAN single point, 8 runs (spin-polarised): from 40 s (12 atoms, 1,350 k-points) to 13 min (48 atoms, 50 k-points, cell with vacuum) on 16 vCPUs, summing to 30 min.", "Together these used 17 vCPU-hours.", "These runs were for 4 cuts of its faces together."]}}